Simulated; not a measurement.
{"formula": "GdYH2Br4", "space_group": "P-6m2", "property": "orbital make-up of the electronic states", "method": {"name": "r²SCAN+rVV10, with Löwdin's projections of the states", "program": "our DFT code", "known_error": "In our tests on 61 crystals, our DFT code and VASP agreed within 0.05 eV on a centre and 1 point on a share nine times in ten, but another choice of orbitals often changes a share by 10 to 60% of itself, and typically moves a centre by 0.1 eV, or by 0.3 for an early metal's d and 0.7 for a metal's p."}, "notes": ["Our DFT code projects the states on free atoms' orbitals, made orthogonal by Löwdin's method, and our own script averages over energy, so counts and shares are approximate.", "A shell's centre is the mean energy of the middle 80% of its filled states, over all its element's atoms, and its marks are the means around their 10% and 90% points. Its count includes its share of the bonds, so a formally empty shell has one too.", "r²SCAN puts Gd's filled 4f states about 3 eV too high, and its empty ones too low.", "The shares of the highest filled and the lowest empty state are means over any states that are degenerate with them. Those within 0.3 eV can differ, since a flatter band nearby can outweigh that state.", "The rest of the states lies in shells that aren't named, such as most elements' outer s, or in no orbital, as between the atoms. Most metals' empty p shells aren't projected on, so their neighbours' counts and shares take in part of that weight.", "The d shells of Gd and Y are wide enough to take in part of the neighbours' states, so their weight in the filled states can be too high.", "These states are calculated without spin–orbit coupling, which would split Br 4p and Gd 4f.", "The remaining notes are on the crystal's structure and ground state.", "The gap of a halide in r²SCAN+rVV10 is typically 25 to 35% too narrow, by our tests.", "r²SCAN+rVV10 can choose the wrong magnetic order, or give one to a crystal that really has none."], "values": {"filled_shells": {"Gd 5d": {"electrons_per_atom": 1.9, "centre_eV": null, "lower_mark_eV": null, "upper_mark_eV": -0.9}, "Gd 4f": {"electrons_per_atom": 7.1, "centre_eV": -3.73, "lower_mark_eV": -3.8, "upper_mark_eV": -3.6}, "Y 4d": {"electrons_per_atom": 1.8, "centre_eV": null, "lower_mark_eV": null, "upper_mark_eV": -0.8}, "H 1s": {"electrons_per_atom": 1.2, "centre_eV": -2.22, "lower_mark_eV": -4.1, "upper_mark_eV": -0.6}, "Br 4p": {"electrons_per_atom": 5.3, "centre_eV": -2.08, "lower_mark_eV": -3.5, "upper_mark_eV": -1.1}}, "shares_within_0.3_eV_of_the_valence_band_top_percent": {"Br 4p": 58, "H 1s": 29, "Y 4d": 8, "Gd 5d": 3, "Gd 4f": 2, "the rest": 1}, "shares_within_0.3_eV_of_the_conduction_band_bottom_percent": {"Gd 4f": 96, "Gd 5d": 2, "Br 4p": 1, "the rest": 1}, "shares_of_the_highest_filled_state_percent": {"Br 4p": 56, "H 1s": 33, "Gd 4f": 3, "Y 4d": 3, "Gd 5d": 2, "the rest": 2}, "shares_of_the_lowest_empty_state_percent": {"Gd 4f": 93, "Gd 5d": 5, "the rest": 2}}, "structure": {"cell": {"a": 3.839, "c": 13.985}, "sites": [["Gd", "1a", 0, 0, 0], ["Y", "1b", 0, 0, 0.5], ["H", "1c", "1/3", "2/3", 0], ["H", "1f", "2/3", "1/3", 0.5], ["Br", "2h", "1/3", "2/3", 0.364], ["Br", "2i", "2/3", "1/3", 0.1378]], "relaxed_in": "r²SCAN+rVV10", "starting_structure": "a calculated one from the Open Quantum Materials Database"}, "ground_state": {"method": "r²SCAN+rVV10", "program": "our DFT code", "energy_above_hull_meV_per_atom": 0, "magnetic_order": "antiferromagnetic"}, "notes_on_the_results": {"notes": ["Part of Gd 5d lies far down, among the s bands, which pull its lower mark down to −10.1 eV, and can pull its centre too, which comes out at −2.61 eV, so neither is given as a value.", "Part of Y 4d lies far down, among the s bands, which pull its lower mark down to −9.8 eV, and can pull its centre too, which comes out at −2.52 eV, so neither is given as a value.", "Energies are from the valence-band top, and states are counted down to −12 eV, or −17 for Gd 5d, Y 4d and Br 4p. A shell may have gaps between its marks, so its centre is a mean and needn't be a level. Weight in a distant band can pull a mark far out, and the centre too."]}, "run_times": {"this_property": ["Our DFT code, r²SCAN+rVV10 single point with density of states (32 atoms, 4×4×4 k-mesh, 576-point k-mesh for the density of states, spin-polarised): 8.5 min on 16 vCPUs (Intel Xeon)."]}}